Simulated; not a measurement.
{"series": "F on the dangling bonds in a stack of GeO₂ on Ge(001)", "what_changes": "the site", "about": "These values are gathered from the members' own records, and the series may have further members that aren't given here. A pair of members is compared in the methods that have both. The methods disagree on it if two put it in opposite orders, each by more than any stated margin, and it's otherwise too close to tell if one is within that margin. Signs are counted likewise. A percentage is null where the mean size is within the margin. Agreement between methods doesn't show that they're right.", "quantities": [{"quantity": "the binding energy against the free atoms or radicals, in eV, with the Fermi level at mid-gap in Ge", "methods_and_checks": ["Plane-wave PAW DFT, with waves that fade out about a cutoff of 510 eV and end at 561, the one k-point (¼, ¼, ¼) and 0.01 eV of Gaussian smearing. The meta-GGA r²SCAN and the screened hybrid HSE06 each relaxed all the atoms, at a fixed lattice. The learned potential PET-MAD proposed the forms. Each defect is in its lowest held charge, and a group such as OH is whole unless a note says otherwise. A layer's band edges are calculated apart, in the same functional on a k-mesh, and lined up by the potential at its inner atoms. They are the bulk material's, and lack a thin layer's confinement, though a monolayer's are those of the lone sheet. A crystal's have r²SCAN's shift from spin–orbit coupling, which nothing else has, and a glass's lie in the tails of its bands. Against 10 measured activation energies of H₂'s reaction with dangling bonds and of the H's loss, with zero-point terms, HSE06 was 0.35 eV off on average (16% of their size). That missed our marks, but beat predicting no change between like cases. The others' mean misses were: HISS 0.36 eV (17%), r²SCAN 0.39 eV (18%). At the Si and Ge of a channel, its barriers counted from H₂ in the gas were on average 0.33 eV too low (21%), and its energies to free an H atom 0.48 eV too high (18%). Some of the measured barriers count from H₂ dissolved in the oxide, which could move that first error by 0.1 eV (6%) either way. Those are all in Si, SiGe, SiC or SiO₂, and no other material's, passivant's or step's energy was checked. r²SCAN's anharmonic X–H stretches were on average 2.6% from 12 measured ones, some of them on free surfaces. That failed our check, as it did no better between like cases than predicting no change. Against 10 measured levels of dangling bonds at Si and SiC under SiO₂, HSE06 was 0.58 eV off on average (28% of the gap). That failed our check, as it did no better between like cases than predicting no change. On Si its +1/0 levels were on average 0.31 eV too low (28%), and its 0/−1 levels 0.13 eV too high (12%). On SiC those of a C adatom over a second-layer C, which may not be the measured centre, were 2.01 eV too high (62%). Against 46 measured levels of main-group defects in bulk crystals, placed in the middle of such stacks' channels, HSE06 gave a value for 43, and was 0.13 eV off on average (7% of the gap). That missed our marks, but beat predicting no change between like cases. Against 24 measured levels of transition metals placed likewise, HSE06 was 0.18 eV off on average (13% of the gap). That passed our check. Against 9 measured levels in insulators, which are less surely assigned, HSE06 gave a value for 7, and was 0.54 eV off on average (8% of the insulator's calculated gap), mostly too low. That missed our marks, but beat predicting no change between like cases. Against 36 measured valence offsets at insulators, HSE06 was 0.73 eV off on average (36% of their size), mostly too low. That missed our marks, but beat predicting no change between like cases. HSE06's isotropic hyperfine couplings were a median of 22% from 9 measured ones. That missed our marks, but beat predicting no change between like cases. For GeO₂ on Ge(001), the HSE06 barrier for holes from Ge into amorphous GeO₂, as a mean over its interfaces, is 0.64 eV (16%) under the median of 3 laboratories' measurements, which span 0.9 eV. "], "members": [{"member": "a dangling bond on Ge, backed by three Ge, at H101, 1.5 Å into the Ge from interface 2, Ge(001) under GeO₂", "note": "At mid-gap HSE06 has the charge −1 when bare, and 0 with the passivant. The stack was built round an H atom at this site, so a larger passivant may have less room than one that was there as the insulator grew.", "HSE06": 4.24, "HISS": 4.47, "r²SCAN": 4.42}, {"member": "a dangling bond on Ge, backed by three Ge, at H102, 1.4 Å into the Ge from interface 2, Ge(001) under GeO₂", "note": "At mid-gap HSE06 has the charge −1 when bare, and 0 with the passivant. The stack was built round an H atom at this site, so a larger passivant may have less room than one that was there as the insulator grew.", "HSE06": 3.9, "HISS": 4.15, "r²SCAN": 4.09}, {"member": "a dangling bond on Ge, backed by three Ge, at H98, 0.8 Å into the Ge from interface 1, Ge(001) under GeO₂", "note": "At mid-gap HSE06 has the charge −1 when bare, and 0 with the passivant. The stack was built round an H atom at this site, so a larger passivant may have less room than one that was there as the insulator grew.", "HSE06": 4.01, "HISS": 4.28, "r²SCAN": 4.16}, {"member": "a dangling bond on Ge, backed by three O, at H104, 3.6 Å into the amorphous GeO₂ from interface 2, Ge(001) under GeO₂", "note": "The stack was built round an H atom at this site, so a larger passivant may have less room than one that was there as the insulator grew. Bare: In r²SCAN charge 0 lies 0.48 eV lower, by its relaxation alone, once the defect has moved to a site nearby, which isn't counted here.", "HSE06": 5.14, "HISS": 5.35, "r²SCAN": 5.23}, {"member": "a dangling bond on Ge, backed by two Ge and one O, at H99, 0.8 Å into the Ge from interface 1, Ge(001) under GeO₂", "note": "At mid-gap HSE06 has the charge −1 when bare, and 0 with the passivant. The stack was built round an H atom at this site, so a larger passivant may have less room than one that was there as the insulator grew.", "HSE06": 4.44, "HISS": 4.65, "r²SCAN": 4.62}], "agreement": {"margin": 0.05, "all methods": {"on_each_member's_sign": {"agree": 5, "disagree": 0}, "on_each_pair's_order": {"agree": 10, "disagree": 0}}, "HISS against HSE06": {"on_each_member's_sign": {"agree": 5, "disagree": 0}, "on_each_pair's_order": {"agree": 10, "disagree": 0}, "mean_difference": 0.234, "mean_absolute_difference_as_percent_of_the_mean_size": 5.4, "mean_absolute_difference_in_changes_between_members_as_percent_of_their_mean_size": 5.5}, "r²SCAN against HSE06": {"on_each_member's_sign": {"agree": 5, "disagree": 0}, "on_each_pair's_order": {"agree": 10, "disagree": 0}, "mean_difference": 0.158, "mean_absolute_difference_as_percent_of_the_mean_size": 3.6, "mean_absolute_difference_in_changes_between_members_as_percent_of_their_mean_size": 7.9}}}, {"quantity": "the energy that passivation takes up, in eV, with atoms exchanged with their elements and the Fermi level at mid-gap in Ge", "methods_and_checks": ["Plane-wave PAW DFT, with waves that fade out about a cutoff of 510 eV and end at 561, the one k-point (¼, ¼, ¼) and 0.01 eV of Gaussian smearing. The meta-GGA r²SCAN and the screened hybrid HSE06 each relaxed all the atoms, at a fixed lattice. The learned potential PET-MAD proposed the forms. Each defect is in its lowest held charge, and a group such as OH is whole unless a note says otherwise. A layer's band edges are calculated apart, in the same functional on a k-mesh, and lined up by the potential at its inner atoms. They are the bulk material's, and lack a thin layer's confinement, though a monolayer's are those of the lone sheet. A crystal's have r²SCAN's shift from spin–orbit coupling, which nothing else has, and a glass's lie in the tails of its bands. Against 10 measured activation energies of H₂'s reaction with dangling bonds and of the H's loss, with zero-point terms, HSE06 was 0.35 eV off on average (16% of their size). That missed our marks, but beat predicting no change between like cases. The others' mean misses were: HISS 0.36 eV (17%), r²SCAN 0.39 eV (18%). At the Si and Ge of a channel, its barriers counted from H₂ in the gas were on average 0.33 eV too low (21%), and its energies to free an H atom 0.48 eV too high (18%). Some of the measured barriers count from H₂ dissolved in the oxide, which could move that first error by 0.1 eV (6%) either way. Those are all in Si, SiGe, SiC or SiO₂, and no other material's, passivant's or step's energy was checked. r²SCAN's anharmonic X–H stretches were on average 2.6% from 12 measured ones, some of them on free surfaces. That failed our check, as it did no better between like cases than predicting no change. Against 10 measured levels of dangling bonds at Si and SiC under SiO₂, HSE06 was 0.58 eV off on average (28% of the gap). That failed our check, as it did no better between like cases than predicting no change. On Si its +1/0 levels were on average 0.31 eV too low (28%), and its 0/−1 levels 0.13 eV too high (12%). On SiC those of a C adatom over a second-layer C, which may not be the measured centre, were 2.01 eV too high (62%). Against 46 measured levels of main-group defects in bulk crystals, placed in the middle of such stacks' channels, HSE06 gave a value for 43, and was 0.13 eV off on average (7% of the gap). That missed our marks, but beat predicting no change between like cases. Against 24 measured levels of transition metals placed likewise, HSE06 was 0.18 eV off on average (13% of the gap). That passed our check. Against 9 measured levels in insulators, which are less surely assigned, HSE06 gave a value for 7, and was 0.54 eV off on average (8% of the insulator's calculated gap), mostly too low. That missed our marks, but beat predicting no change between like cases. Against 36 measured valence offsets at insulators, HSE06 was 0.73 eV off on average (36% of their size), mostly too low. That missed our marks, but beat predicting no change between like cases. HSE06's isotropic hyperfine couplings were a median of 22% from 9 measured ones. That missed our marks, but beat predicting no change between like cases. For GeO₂ on Ge(001), the HSE06 barrier for holes from Ge into amorphous GeO₂, as a mean over its interfaces, is 0.64 eV (16%) under the median of 3 laboratories' measurements, which span 0.9 eV. "], "members": [{"member": "a dangling bond on Ge, backed by three Ge, at H101, 1.5 Å into the Ge from interface 2, Ge(001) under GeO₂", "note": "At mid-gap HSE06 has the charge −1 when bare, and 0 with the passivant. The stack was built round an H atom at this site, so a larger passivant may have less room than one that was there as the insulator grew.", "HSE06": -3.46, "HISS": -3.83, "r²SCAN": -3.57}, {"member": "a dangling bond on Ge, backed by three Ge, at H102, 1.4 Å into the Ge from interface 2, Ge(001) under GeO₂", "note": "At mid-gap HSE06 has the charge −1 when bare, and 0 with the passivant. The stack was built round an H atom at this site, so a larger passivant may have less room than one that was there as the insulator grew.", "HSE06": -3.13, "HISS": -3.5, "r²SCAN": -3.23}, {"member": "a dangling bond on Ge, backed by three Ge, at H98, 0.8 Å into the Ge from interface 1, Ge(001) under GeO₂", "note": "At mid-gap HSE06 has the charge −1 when bare, and 0 with the passivant. The stack was built round an H atom at this site, so a larger passivant may have less room than one that was there as the insulator grew.", "HSE06": -3.23, "HISS": -3.63, "r²SCAN": -3.3}, {"member": "a dangling bond on Ge, backed by three O, at H104, 3.6 Å into the amorphous GeO₂ from interface 2, Ge(001) under GeO₂", "note": "The stack was built round an H atom at this site, so a larger passivant may have less room than one that was there as the insulator grew. Bare: In r²SCAN charge 0 lies 0.48 eV lower, by its relaxation alone, once the defect has moved to a site nearby, which isn't counted here.", "HSE06": -4.36, "HISS": -4.7, "r²SCAN": -4.37}, {"member": "a dangling bond on Ge, backed by two Ge and one O, at H99, 0.8 Å into the Ge from interface 1, Ge(001) under GeO₂", "note": "At mid-gap HSE06 has the charge −1 when bare, and 0 with the passivant. The stack was built round an H atom at this site, so a larger passivant may have less room than one that was there as the insulator grew.", "HSE06": -3.66, "HISS": -4.0, "r²SCAN": -3.76}], "agreement": {"margin": 0.05, "all methods": {"on_each_member's_sign": {"agree": 5, "disagree": 0}, "on_each_pair's_order": {"agree": 10, "disagree": 0}}, "HISS against HSE06": {"on_each_member's_sign": {"agree": 5, "disagree": 0}, "on_each_pair's_order": {"agree": 10, "disagree": 0}, "mean_difference": -0.364, "mean_absolute_difference_as_percent_of_the_mean_size": 10.2, "mean_absolute_difference_in_changes_between_members_as_percent_of_their_mean_size": 5.2}, "r²SCAN against HSE06": {"on_each_member's_sign": {"agree": 5, "disagree": 0}, "on_each_pair's_order": {"agree": 10, "disagree": 0}, "mean_difference": -0.078, "mean_absolute_difference_as_percent_of_the_mean_size": 2.2, "mean_absolute_difference_in_changes_between_members_as_percent_of_their_mean_size": 8.0}}}]}